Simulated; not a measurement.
{"formula": "HoNiGe3", "space_group": "Cmmm", "property": "relaxed structure and formation energy", "method": {"name": "r²SCAN", "program": "our DFT code", "known_error": "On compounds of trivalent lanthanides with 4f in the core in our tests, it missed measured volumes by 1.5% and five formation enthalpies by 0.1 eV per atom on average. Its competing phases and elements may have used one too. Put on one zero, their energies agreed within 0.13 meV per atom in nine of ten, but about one magnetic run in fifty ended in another state."}, "notes": ["A learned potential took the relaxation's first steps, and DFT finished it. No distortion of lower symmetry was looked for, except any that an order of spins or orbitals brings, so the crystal may be unstable against one.", "The hull is built from a list of measured and predicted phases of these elements, in the same method. Most of those were relaxed by a learned potential and then loosely by DFT, which in a few left the potential's cell as it was.", "The states at the Fermi level are averaged over about 0.1 eV.", "A label such as Ge1 counts that element's sites, in the structure's order.", "The formation energy is relative to hcp Ho (taken without spin, though weak 5d moments would lower it by about 20 meV per atom), ferromagnetic fcc Ni and diamond Ge.", "Ho is calculated as trivalent, with its 4f electrons held in the core, so their moment and levels are left out. Its PAW file is pslibrary's, regenerated with an added f projector that was set by agreement with VASP.", "Holding 4f in the core leaves false steps in formation energy from one lanthanide to the next. The energy above the hull mostly cancels these steps. A frozen 4f shell overstates the lanthanides' contraction. In our r²SCAN tests against measured cells, insulators' volumes were typically 2% too large with Pr or Nd and 1 to 2% too small with Dy to Tm, against 0.5% too large with Y, La or Lu."], "values": {"formation_energy_eV_per_atom": -0.603, "energy_above_hull_meV_per_atom": 0, "band_gap_eV": 0.0, "states_at_fermi_level_per_eV_per_atom": 0.25, "unenhanced_sommerfeld_coefficient_mJ_per_K2_per_mol_of_atoms": 0.58, "density_g_per_cm3": 8.32, "volume_Å3_per_atom": 17.63, "magnetic_order_without_4f_moments": "none", "dimensions_of_bonding": 3, "is_polar": false, "nearest_neighbours_Å": {"Ni–Ge": 2.27, "Ho–Ge": 3.05}, "neighbours": {"Ho": "10 Ge at 3.05 to 3.19 Å and 4 Ni at 3.12 Å", "Ni": "5 Ge (1 at 2.27 and 4 at 2.33 Å) and 4 Ho at 3.12 Å", "Ge1": "2 Ni at 2.33 Å, 1 Ge at 2.46 Å and 2 Ho at 3.13 Å [4 more Ge at 2.87 Å]", "Ge2": "2 Ni at 2.33 Å, 1 Ge at 2.47 Å and 2 Ho at 3.12 Å [4 more Ge at 2.87 Å]", "Ge3": "1 Ni at 2.27 Å, 2 Ge at 2.48 Å and 6 Ho (4 at 3.05 and 2 at 3.19 Å)"}, "lowest_mixture_of_other_formulas": [{"formula": "HoNiGe2", "space_group": "Cmcm", "share_of_atoms": 0.8, "formation_energy_eV_per_atom": -0.736, "structure_is_from": "the Materials Project"}, {"formula": "Ge", "share_of_atoms": 0.2}], "energy_above_that_mixture_meV_per_atom": -14}, "structure": {"cell": {"a": 4.059, "b": 21.426, "c": 4.055}, "sites": [["Ho", "4i", 0, 0.1684, 0], ["Ni", "4j", 0, 0.3894, 0.5], ["Ge", "4i", 0, 0.4427, 0], ["Ge", "4j", 0, 0.0575, 0.5], ["Ge", "4j", 0, 0.2834, 0.5]], "relaxed_in": "r²SCAN", "before_relaxation": {"source": "a calculated one from the Materials Project", "space_group": "Cmmm", "cell": {"a": 4.051, "b": 21.445, "c": 4.063}, "sites": [["Ho", "4i", 0, 0.1686, 0], ["Ni", "4j", 0, 0.3894, 0.5], ["Ge", "4i", 0, 0.4426, 0], ["Ge", "4j", 0, 0.0576, 0.5], ["Ge", "4j", 0, 0.2836, 0.5]]}}, "notes_on_the_results": {"notes": ["Learned potentials relaxed some other structures of this formula and put them higher, and DFT didn't calculate them. The nearest is in space group I4mm, and is estimated to lie about 110 meV per atom higher.", "The relaxed crystal is itself among the listed phases, one from the Materials Project, and the Materials Project or the COD lists a sample in its space group.", "No lower state came from starting with parallel or opposed spins."]}, "run_times": {"relaxation_and_ground_state": ["The learned potential PET-OMat, first guess at the structure, which DFT may not use (10 atoms): 17 s on 4 vCPUs (AMD EPYC).", "Our DFT code, r²SCAN single point, 12 runs: from 9 s (10 atoms, 196 k-points, light settings) to 90 s (20 atoms, 98 k-points, spin-polarised, light settings) on 4 vCPUs, summing to 4.5 min.", "Our DFT code, r²SCAN single point, 2 runs (20 atoms, spin-polarised, light settings): 18 s (100 k-points) and 38 s (135 k-points) on 16 vCPUs.", "Our DFT code, r²SCAN relaxation (10 atoms, 243 k-points, 6 steps): 23 s on 4 vCPUs (Intel Xeon 6975P-C).", "Our DFT code, r²SCAN single point with band energies (10 atoms, 240 k-points, bands at 212 k-points): 26 s on 4 vCPUs (AMD EPYC).", "Together these used 37 vCPU-minutes."]}}